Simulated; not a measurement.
{"formula": "Sr2ScWO6", "space_group": "R-3", "property": "orbital make-up of the electronic states", "method": {"name": "r²SCAN+U (U = 3 eV on W), with Löwdin's projections of the states", "program": "our DFT code", "known_error": "In our tests on eleven compounds of Cr to Ni, VASP's U, which acts on other orbitals than our DFT code's, gave the d states 1 to 9 points more of the valence edge, in one made the lowest empty state another band's, and moved the d states' centre up by up to 0.4 eV and the anion's p down by up to 0.6 in the five where those were compared, while another choice of orbitals often changes a share by 10 to 60% of itself."}, "notes": ["Our DFT code projects the states on free atoms' orbitals, made orthogonal by Löwdin's method, and our own script averages over energy, so counts and shares are approximate.", "A shell's centre is the mean energy of the middle 80% of its filled states, over all its element's atoms, and its marks are the means around their 10% and 90% points. Its count includes its share of the bonds, so a formally empty shell has one too.", "What a shell has below the lowest energy that is counted, as in the 2s bands of N, O and F, is left out, so its count can be short.", "Energies are from the valence-band top, and states are counted down to −12 eV. A shell may have gaps between its marks, so its centre is a mean and needn't be a level. Weight in a distant band can pull a mark far out, and the centre too.", "The U lowers the filled states of the shell that it acts on and raises the empty ones, so these figures depend on its size.", "The shares of the highest filled and the lowest empty state are means over any states that are degenerate with them. Those within 0.3 eV can differ, since a flatter band nearby can outweigh that state.", "The rest of the states lies in shells that aren't named, such as most elements' outer s, or in no orbital, as between the atoms. Most metals' empty p shells aren't projected on, so their neighbours' counts and shares take in part of that weight.", "The empty d shell of Sr is projected on for the shares, and not for the counts.", "The d shells of Sr and Sc are wide enough to take in part of the neighbours' states, so their weight in the filled states can be too high.", "These states are calculated without spin–orbit coupling, which would split W 5d.", "The remaining notes are on the crystal's structure and ground state.", "The gap in r²SCAN+U may be too narrow, but a U on Mo or W can also open a gap in a crystal that is really a metal.", "The magnetic orders were compared without spin–orbit coupling, which is strong on W, and can change which is lowest.", "r²SCAN+U can choose the wrong magnetic order, or give one to a crystal that really has none.", "A U can give moments to a compound with one d electron that really has none, as it does the metal SrVO₃, and VO₂, whose ions really pair.", "With a U, an order of the d orbitals can distort a crystal far more than it really does."], "caution": "The crystal's structure or ground state is in some doubt; see the notes after the results.", "values": {"filled_shells": {"Sc 3d": {"electrons_per_atom": 1.3, "centre_eV": -4.95, "lower_mark_eV": -6.7, "upper_mark_eV": -2.9}, "W 5d": {"electrons_per_atom": 3.2, "centre_eV": -5.63, "lower_mark_eV": -6.9, "upper_mark_eV": -0.7}, "O 2p": {"electrons_per_atom": 5.1, "centre_eV": -4.42, "lower_mark_eV": -6.5, "upper_mark_eV": -2.9}}, "shares_within_0.3_eV_of_the_valence_band_top_percent": {"W 5d": 51, "O 2p": 37, "Sc 3d": 5, "Sr 4d": 4, "the rest": 3}, "shares_within_0.3_eV_of_the_conduction_band_bottom_percent": {"W 5d": 58, "Sc 3d": 22, "O 2p": 13, "Sr 4d": 4, "the rest": 2}, "shares_of_the_highest_filled_state_percent": {"W 5d": 51, "O 2p": 40, "Sr 4d": 4, "Sc 3d": 2, "the rest": 3}, "shares_of_the_lowest_empty_state_percent": {"W 5d": 57, "Sc 3d": 27, "O 2p": 9, "Sr 4d": 5, "the rest": 2}}, "structure": {"cell": {"a": 5.735, "c": 13.625}, "sites": [["Sr", "6c", 0, 0, 0.251], ["Sc", "3a", 0, 0, 0], ["W", "3b", 0, 0, 0.5], ["O", "18f", 0.0079, 0.4502, 0.2467]], "relaxed_in": "r²SCAN+U (U = 3 eV on W)", "starting_structure": "a calculated one, made by putting other elements into a structure from the Materials Project or the Crystallography Open Database and relaxing it with the learned potential PET-OMat"}, "ground_state": {"method": "r²SCAN+U", "program": "our DFT code", "energy_above_hull_meV_per_atom": 0, "magnetic_order": "antiferromagnetic"}, "notes_on_the_results": {"notes": ["The remaining notes are on the crystal's structure and ground state.", "The crystal's relaxation began in space group I4/m with 10 atoms in the primitive cell, and didn't keep that symmetry.", "The lowest calculated mixture of competing phases rests on the fitted energy of W, with which that metal's compounds are usually off by 0.1 eV for each of its atoms, and seldom by over 0.3. Alloys and other metal-rich compounds of W are left out in r²SCAN+U, and one of them might lower the mixture.", "The electrons with a U may settle in several states, and this is the lowest that a search found in this cell."]}, "run_times": {"this_property": ["Our DFT code, r²SCAN+U single point with density of states, 2 runs (20 atoms, 168 k-points, 864-point k-mesh for the density of states, spin-polarised): 5.2 to 6.7 min each on 16 vCPUs (AMD EPYC).", "Of these, the runs added for the analysis of the shells (methods run: r²SCAN+U) used 83 vCPU-minutes.", "Of these, the runs added for the analysis of the band edges (methods run: r²SCAN+U) used 1.8 vCPU-hours.", "A calculation may also rest on runs that weren't added for it."]}}